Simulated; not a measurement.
{"formula": "SrPd2P3", "space_group": "P2_1/c", "property": "band gap", "method": {"name": "HSE06, without phonons or spin–orbit coupling, but for the values that name the coupling", "program": "dft", "known_error": "In our tests on nine compounds of Pd, Pt or Ir without moments, none an oxide, fluoride or chloride, HSE06 missed the measured gap by 0.3 eV on average, either way."}, "notes": ["HSE06's band edges were sought on its k-mesh, at points where the ground state's bands lie at or near their edges, and where its own levels pointed to a narrower gap. So a place that symmetry doesn't fix is usually taken from those bands, and is only rough.", "Coordinates of k are in the reciprocal axes of the conventional cell."], "structure": {"cell": {"a": 8.376, "b": 5.819, "c": 11.059, "beta": 104.95}, "sites": [["Sr", "4e", 0.2392, 0.0782, 0.3582], ["Pd", "2a", 0, 0, 0], ["Pd", "2b", 0.5, 0, 0], ["Pd", "4e", 0.3338, 0.5219, 0.1654], ["P", "4e", 0.0654, 0.1189, 0.575], ["P", "4e", 0.2719, 0.6097, 0.586], ["P", "4e", 0.447, 0.1596, 0.178]], "relaxed_in": "r²SCAN", "starting_structure": "a guess, made by putting other elements into a known structure and scaling its cell"}, "values": {"band_gap_eV": 0.57, "gap_type": "indirect", "valence_top_at": "near k = (0.06, 0.5, 0.29)", "conduction_bottom_at": "near k = (0.32, 0.39, −0.1)", "least_direct_gap_eV": 0.73, "least_direct_gap_at": "near k = (0.14, 0.5, 0.05)", "band_gap_with_spin_orbit_eV": 0.58}, "ground_state": {"method": "r²SCAN", "program": "dft", "energy_above_hull_meV_per_atom": 22, "band_gap_eV": 0.29, "magnetic_order": "none"}, "notes_on_the_results": {"notes": ["At their nearest, the two edges' k-points lie 0.29 Å⁻¹ apart.", "The gap with spin–orbit coupling is HSE06's, plus the 0.01 eV that the coupling adds to the gap in r²SCAN on this structure."]}, "run_times": {"this_property": ["HSE06 single point with band energies, 3 runs (24 atoms, 36 k-points): from 67 s (bands at 14 k-points) to 1.7 min (bands at 15 k-points) on 32 vCPUs (Intel Xeon), summing to 4.2 min.", "r²SCAN+SOC single point with band energies (24 atoms, 36 k-points, with a search for the band edges over many further k-points): 47 s on 16 vCPUs (Intel Xeon).", "Together these used 2.4 vCPU-hours.", "Of these, the runs added for a study of the band edges with spin–orbit coupling (methods run: r²SCAN+SOC) used 13 vCPU-minutes.", "A calculation may also rest on runs that weren't added for it."]}}